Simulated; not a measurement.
{"formula": "Ag3In2GaSe6", "space_group": "C2", "property": "spin–orbit splittings at the band edges", "method": {"name": "r²SCAN with spin–orbit coupling", "program": "dft", "known_error": "In our tests on 11 semiconductors with no atom heavier than tellurium, r²SCAN's split-off energies were typically 5% under the measured ones (in Carrier and Wei, arXiv:cond-mat/0403409), while its gaps are usually too narrow, and its spin splittings have had only one test against measurement (Sakano et al., arXiv:1205.3005)."}, "notes": ["The bands, and so the gap, were made self-consistent with spin–orbit coupling, with no atom moved.", "Coordinates of k are in the reciprocal axes of the conventional cell.", "The remaining notes are on the crystal's structure and ground state.", "r²SCAN+rVV10 puts Cu's and Ag's filled d levels too high, so such a compound's gap is typically 0.6 to 1.1 eV too narrow, and can close."], "caution": "Some of these results are doubtful; see the notes after them.", "structure": {"cell": {"a": 8.586, "b": 11.496, "c": 13.589, "beta": 108.41}, "sites": [["Ag", "2a", 0, 0, 0], ["Ag", "2b", 0, 0.2489, 0.5], ["Ag", "4c", 0.1601, 0.4937, 0.3293], ["Ag", "4c", 0.1684, 0.7439, 0.8438], ["In", "2a", 0, 0.4964, 0], ["In", "2b", 0, 0.7429, 0.5], ["In", "4c", 0.1592, 0.9952, 0.3285], ["Ga", "4c", 0.1662, 0.2471, 0.8321], ["Se", "4c", 0.0678, 0.1306, 0.1672], ["Se", "4c", 0.0849, 0.8653, 0.6687], ["Se", "4c", 0.0949, 0.3652, 0.677], ["Se", "4c", 0.1, 0.6273, 0.1642], ["Se", "4c", 0.2417, 0.3685, 0.9851], ["Se", "4c", 0.2496, 0.6159, 0.5017]], "relaxed_in": "r²SCAN+rVV10", "starting_structure": "a guess, made by putting other elements into another crystal's structure, and relaxing or resizing it with learned potentials"}, "values": {"r²SCAN_gap_without_the_coupling_eV": 0.55, "r²SCAN_gap_with_the_coupling_eV": 0.51, "valence_top_at": "near k = (0.02, 0, −0.04)", "conduction_bottom_at": "Γ", "valence_spin_splitting_meV": 13, "valence_spin_splitting_coefficient_α_eV_Å": 0.31, "conduction_spin_splitting_meV": 0, "conduction_spin_splitting_coefficient_α_eV_Å": 0.11}, "ground_state": {"method": "r²SCAN+rVV10", "program": "dft", "energy_above_hull_meV_per_atom": 2, "magnetic_order": "none"}, "notes_on_the_results": {"notes": ["r²SCAN's gap with the coupling, 0.51 eV, is well under HSE06's with spin–orbit coupling, 1.05, which can make the spin splittings many times too large.", "Without the coupling, the valence edge at Γ has three levels within 203 meV. With it, the second pair of levels there lies 155 meV lower than the first, and the third 326 meV lower. The closest fit to one threefold level has a split-off energy of 205 meV. That doesn't count as a value, since without the coupling another level lies only 229 meV beyond them, and may be among those pairs.", "Without the coupling, the conduction edge isn't a threefold level that lies clear of the other bands, so it gets no split-off energy.", "Spins at the valence edge: the band's two branches lie 13 meV apart. The edge lies 0.022 Å⁻¹ from Γ, where time reversal makes them meet, and 3.2 meV higher than the band there. Near Γ they part by 2αk, with a linear coefficient α of 0.31 eV Å across [0 1 0] and next to nothing along it. The spins turn the opposite way to k as k goes round the point, in Dresselhaus's pattern. Their component along any one axis makes up at most 54% of their squared length, with each direction of k weighted by its splitting squared. Rashba's pattern makes up 0% of the spins' squared length, with the same weights.", "Spins at the conduction edge: the band's two branches lie within 1 meV of each other. Near Γ they part by 2αk, with a linear coefficient α of 0.11 eV Å across [0 1 0] and next to nothing along it. The spins turn the opposite way to k as k goes round the point, in Dresselhaus's pattern. Their component along any one axis makes up at most 55% of their squared length, with each direction of k weighted by its splitting squared. Rashba's pattern makes up 0% of the spins' squared length, with the same weights."]}, "run_times": {"this_property": ["r²SCAN single point (24 atoms, 18 k-points): 51 s on 4 vCPUs (AMD EPYC).", "r²SCAN single point (24 atoms, 72 k-points): 43 s on 16 vCPUs (AMD EPYC).", "r²SCAN single point with band energies, 2 runs (24 atoms, 45 k-points): 29 s (bands at 5 k-points) and 81 s (bands at 75 k-points) on 16 vCPUs (AMD EPYC).", "r²SCAN+SOC single point with band energies (24 atoms, 30 k-points, with a search for the band edges over many further k-points): 3.9 min on 16 vCPUs (AMD EPYC).", "Together these used 1.8 vCPU-hours."]}}